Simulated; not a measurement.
{"formula": "Sc2Se3", "space_group": "R-3", "property": "band gap", "method": {"name": "HSE06, without phonons or spin–orbit coupling, but for the values that name the coupling", "program": "dft", "known_error": "In our tests on 150 semiconductors to which it gave 1 to 4 eV, HSE06 missed the measured gap by 0.3 eV on average, and was up to about 1 eV too narrow in ionic ones."}, "notes": ["The change that spin–orbit coupling makes to the gap is from HSE06 made self-consistent with it.", "In our tests on 16 gaps under 4 eV, HSE06 with the coupling was 0.2 eV narrower than measured on average, and it can be 1 eV narrower in an ionic crystal.", "Coordinates of k are in the reciprocal axes of the conventional cell."], "caution": "The crystal's structure or ground state is in some doubt; see the notes after the results.", "values": {"band_gap_eV": 1.84, "gap_type": "indirect", "valence_top_at": "Γ", "conduction_bottom_at": "zone-boundary point k = (0, 0.5, 1)", "least_direct_gap_eV": 2.09, "least_direct_gap_at": "Γ", "band_gap_with_spin_orbit_eV": 1.68, "least_direct_gap_with_spin_orbit_eV": 1.93}, "measured": ["Measured on Sc2Se3 (Fddd): band gap 2.13 eV."], "structure": {"cell": {"a": 6.688, "c": 19.092}, "sites": [["Sc", "3a", 0, 0, 0], ["Sc", "3b", 0, 0, 0.5], ["Sc", "6c", 0, 0, 0.1778], ["Se", "18f", 0.0086, 0.3516, 0.7531]], "relaxed_in": "r²SCAN", "starting_structure": "a calculated one from the Open Quantum Materials Database"}, "ground_state": {"method": "r²SCAN", "program": "dft", "energy_above_hull_meV_per_atom": 18, "band_gap_eV": 1.31, "magnetic_order": "none"}, "notes_on_the_results": {"notes": ["The remaining notes are on the crystal's structure and ground state.", "The crystal lies 18 meV per atom above another structure of this formula, one from the Materials Project in space group Fddd."]}, "run_times": {"this_property": ["HSE06 single point with band energies, 2 runs (10 atoms): 25 s (50 k-points, bands at 3 k-points) and 35 s (4×4×4 k-mesh, bands at 1 k-point) on 16 vCPUs (AMD EPYC).", "r²SCAN+SOC single point with band energies (10 atoms, 25 k-points, with a search for the band edges over many further k-points): 12 s on 16 vCPUs (AMD EPYC).", "HSE06+SOC single point with band energies (10 atoms, 50 k-points, bands at 2 k-points): 2.8 min on 32 vCPUs (AMD EPYC).", "Together these used 1.8 vCPU-hours."]}}